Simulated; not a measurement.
{"series": "A molecule breaks one of a surface atom's bonds (the etchant: HF; the proton's relay: none; the surface: Si(100)-(2×1), with one H on each dimer atom; the site: 1; the atom's end groups: F; the atom's bonds to the solid: 3; the reacting element: C; the kind of bond: one to the solid)", "what_changes": "the bond", "about": "These values are gathered from the members' own records, and the series may have further members that aren't given here. A pair of members is compared in the methods that have both. The methods disagree on it if two put it in opposite orders, each by more than any stated margin, and it's otherwise too close to tell if one is within that margin. Signs are counted likewise. A percentage is null where the mean size is within the margin. Agreement between methods doesn't show that they're right.", "quantities": [{"quantity": "the barrier from the lowest earlier minimum on the surface to the saddle, in eV", "methods_and_checks": ["Plane-wave PAW DFT on slabs in VASP 6.6.1, with no zero-point terms. A learned potential proposed the structures, r²SCAN+rVV10 converged them, and any other method is a single point on those. Where 17 saddles from the same search were set against experiments, mostly for small molecules on silicon and metals, r²SCAN+rVV10's energy from the gas was off by 0.38 eV on average (70% of their mean size), and too low in 16. Against seven measured activation energies of eliminations from silanes, halodisilanes and germanes in the gas, r²SCAN+rVV10 with zero-point terms was off by 0.18 eV on average (8%), and missed our mark on the changes between like reactions (0.28 eV off, or about 100% of their mean size). On those molecules ωB97M-V (7%) and CCSD(T) (5%) met our marks. The highest step of one atom's removal didn't predict the measured activation energies of eight whole etches of Si and SiO₂, and missed our mark. Three of those, all by halogens or their atoms, had a stage for which no path to a stable product was found, and the other five were off by 0.8 eV on average (about 80%). These checks, and any counts of repeated searches, are from calculations in our DFT code, another code. The quickest 26 of 28 steps that were searched afresh in both codes had the same sort of outcome, though in one a search found only a part of the path. Their r²SCAN+rVV10 barriers and other energies differed by a mean 0.018 eV (under 2%), and by at most 0.05 eV but for two reaction energies (0.13 and 0.28 eV), whose searches probably found different products. The other 2 weren't compared. RPBE has no dispersion term, so can put a state that dispersion binds, as it does a large adsorbed molecule, far too high. The methods' agreement is therefore also counted without it. A value “on a cluster” is a hybrid's on the slab, corrected to the named method on a cluster that is cut from it, and so isn't independent of that hybrid's."], "members": [{"member": "to *Si (a back bond), with H going to the reacting atom", "note": "Its own record lists a doubt.", "r²SCAN+rVV10": 1.72, "HSE06-D3(BJ)": 1.84, "rev-vdW-DF2": 1.64, "RPBE": 1.72, "ωB97M-V on a cluster": 1.9}, {"member": "to *SiH (a dimer bond), with H going to the reacting atom", "note": "Its own record lists a doubt.", "r²SCAN+rVV10": 1.73, "HSE06-D3(BJ)": 1.82, "rev-vdW-DF2": 1.62, "RPBE": 1.64, "ωB97M-V on a cluster": 1.97}], "agreement": {"margin": 0.03, "all methods but RPBE and ωB97M-V on a cluster": {"on_each_member's_sign": {"agree": 2, "disagree": 0}, "on_each_pair's_order": {"agree": 0, "disagree": 0, "too_close_to_tell": 1}}, "all methods": {"on_each_member's_sign": {"agree": 2, "disagree": 0}, "on_each_pair's_order": {"agree": 0, "disagree": 1}}, "HSE06-D3(BJ) against r²SCAN+rVV10": {"on_each_member's_sign": {"agree": 2, "disagree": 0}, "on_each_pair's_order": {"agree": 0, "disagree": 0, "too_close_to_tell": 1}, "mean_difference": 0.105, "mean_absolute_difference_as_percent_of_the_mean_size": 6.1, "mean_absolute_difference_in_changes_between_members_as_percent_of_their_mean_size": null}, "rev-vdW-DF2 against r²SCAN+rVV10": {"on_each_member's_sign": {"agree": 2, "disagree": 0}, "on_each_pair's_order": {"agree": 0, "disagree": 0, "too_close_to_tell": 1}, "mean_difference": -0.095, "mean_absolute_difference_as_percent_of_the_mean_size": 5.5, "mean_absolute_difference_in_changes_between_members_as_percent_of_their_mean_size": null}, "RPBE against r²SCAN+rVV10": {"on_each_member's_sign": {"agree": 2, "disagree": 0}, "on_each_pair's_order": {"agree": 0, "disagree": 0, "too_close_to_tell": 1}, "mean_difference": -0.045, "mean_absolute_difference_as_percent_of_the_mean_size": 2.6, "mean_absolute_difference_in_changes_between_members_as_percent_of_their_mean_size": null}, "ωB97M-V on a cluster against r²SCAN+rVV10": {"on_each_member's_sign": {"agree": 2, "disagree": 0}, "on_each_pair's_order": {"agree": 0, "disagree": 0, "too_close_to_tell": 1}, "mean_difference": 0.21, "mean_absolute_difference_as_percent_of_the_mean_size": 12.2, "mean_absolute_difference_in_changes_between_members_as_percent_of_their_mean_size": null}}}, {"quantity": "the largest rise on the whole way from the reactants to the products, any desorption included, in eV", "methods_and_checks": ["Plane-wave PAW DFT on slabs in VASP 6.6.1, with no zero-point terms. A learned potential proposed the structures, r²SCAN+rVV10 converged them, and any other method is a single point on those. Where 17 saddles from the same search were set against experiments, mostly for small molecules on silicon and metals, r²SCAN+rVV10's energy from the gas was off by 0.38 eV on average (70% of their mean size), and too low in 16. Against seven measured activation energies of eliminations from silanes, halodisilanes and germanes in the gas, r²SCAN+rVV10 with zero-point terms was off by 0.18 eV on average (8%), and missed our mark on the changes between like reactions (0.28 eV off, or about 100% of their mean size). On those molecules ωB97M-V (7%) and CCSD(T) (5%) met our marks. The highest step of one atom's removal didn't predict the measured activation energies of eight whole etches of Si and SiO₂, and missed our mark. Three of those, all by halogens or their atoms, had a stage for which no path to a stable product was found, and the other five were off by 0.8 eV on average (about 80%). These checks, and any counts of repeated searches, are from calculations in our DFT code, another code. The quickest 26 of 28 steps that were searched afresh in both codes had the same sort of outcome, though in one a search found only a part of the path. Their r²SCAN+rVV10 barriers and other energies differed by a mean 0.018 eV (under 2%), and by at most 0.05 eV but for two reaction energies (0.13 and 0.28 eV), whose searches probably found different products. The other 2 weren't compared. RPBE has no dispersion term, so can put a state that dispersion binds, as it does a large adsorbed molecule, far too high. The methods' agreement is therefore also counted without it. A value “on a cluster” is a hybrid's on the slab, corrected to the named method on a cluster that is cut from it, and so isn't independent of that hybrid's."], "members": [{"member": "to *Si (a back bond), with H going to the reacting atom", "note": "Its own record lists a doubt.", "r²SCAN+rVV10": 1.72, "HSE06-D3(BJ)": 1.84, "rev-vdW-DF2": 1.64, "RPBE": 1.72, "ωB97M-V on a cluster": 1.9}, {"member": "to *SiH (a dimer bond), with H going to the reacting atom", "note": "Its own record lists a doubt.", "r²SCAN+rVV10": 1.73, "HSE06-D3(BJ)": 1.82, "rev-vdW-DF2": 1.62, "RPBE": 1.64, "ωB97M-V on a cluster": 1.97}], "agreement": {"margin": 0.03, "all methods but RPBE and ωB97M-V on a cluster": {"on_each_member's_sign": {"agree": 2, "disagree": 0}, "on_each_pair's_order": {"agree": 0, "disagree": 0, "too_close_to_tell": 1}}, "all methods": {"on_each_member's_sign": {"agree": 2, "disagree": 0}, "on_each_pair's_order": {"agree": 0, "disagree": 1}}, "HSE06-D3(BJ) against r²SCAN+rVV10": {"on_each_member's_sign": {"agree": 2, "disagree": 0}, "on_each_pair's_order": {"agree": 0, "disagree": 0, "too_close_to_tell": 1}, "mean_difference": 0.105, "mean_absolute_difference_as_percent_of_the_mean_size": 6.1, "mean_absolute_difference_in_changes_between_members_as_percent_of_their_mean_size": null}, "rev-vdW-DF2 against r²SCAN+rVV10": {"on_each_member's_sign": {"agree": 2, "disagree": 0}, "on_each_pair's_order": {"agree": 0, "disagree": 0, "too_close_to_tell": 1}, "mean_difference": -0.095, "mean_absolute_difference_as_percent_of_the_mean_size": 5.5, "mean_absolute_difference_in_changes_between_members_as_percent_of_their_mean_size": null}, "RPBE against r²SCAN+rVV10": {"on_each_member's_sign": {"agree": 2, "disagree": 0}, "on_each_pair's_order": {"agree": 0, "disagree": 0, "too_close_to_tell": 1}, "mean_difference": -0.045, "mean_absolute_difference_as_percent_of_the_mean_size": 2.6, "mean_absolute_difference_in_changes_between_members_as_percent_of_their_mean_size": null}, "ωB97M-V on a cluster against r²SCAN+rVV10": {"on_each_member's_sign": {"agree": 2, "disagree": 0}, "on_each_pair's_order": {"agree": 0, "disagree": 0, "too_close_to_tell": 1}, "mean_difference": 0.21, "mean_absolute_difference_as_percent_of_the_mean_size": 12.2, "mean_absolute_difference_in_changes_between_members_as_percent_of_their_mean_size": null}}}, {"quantity": "the saddle's energy from the gas, in eV", "methods_and_checks": ["Plane-wave PAW DFT on slabs in VASP 6.6.1, with no zero-point terms. A learned potential proposed the structures, r²SCAN+rVV10 converged them, and any other method is a single point on those. Where 17 saddles from the same search were set against experiments, mostly for small molecules on silicon and metals, r²SCAN+rVV10's energy from the gas was off by 0.38 eV on average (70% of their mean size), and too low in 16. Against seven measured activation energies of eliminations from silanes, halodisilanes and germanes in the gas, r²SCAN+rVV10 with zero-point terms was off by 0.18 eV on average (8%), and missed our mark on the changes between like reactions (0.28 eV off, or about 100% of their mean size). On those molecules ωB97M-V (7%) and CCSD(T) (5%) met our marks. The highest step of one atom's removal didn't predict the measured activation energies of eight whole etches of Si and SiO₂, and missed our mark. Three of those, all by halogens or their atoms, had a stage for which no path to a stable product was found, and the other five were off by 0.8 eV on average (about 80%). These checks, and any counts of repeated searches, are from calculations in our DFT code, another code. The quickest 26 of 28 steps that were searched afresh in both codes had the same sort of outcome, though in one a search found only a part of the path. Their r²SCAN+rVV10 barriers and other energies differed by a mean 0.018 eV (under 2%), and by at most 0.05 eV but for two reaction energies (0.13 and 0.28 eV), whose searches probably found different products. The other 2 weren't compared. RPBE has no dispersion term, so can put a state that dispersion binds, as it does a large adsorbed molecule, far too high. The methods' agreement is therefore also counted without it. A value “on a cluster” is a hybrid's on the slab, corrected to the named method on a cluster that is cut from it, and so isn't independent of that hybrid's."], "members": [{"member": "to *Si (a back bond), with H going to the reacting atom", "note": "Its own record lists a doubt.", "r²SCAN+rVV10": 1.3, "HSE06-D3(BJ)": 1.51, "rev-vdW-DF2": 1.27, "RPBE": 1.67, "ωB97M-V on a cluster": 1.54}, {"member": "to *SiH (a dimer bond), with H going to the reacting atom", "note": "Its own record lists a doubt.", "r²SCAN+rVV10": 1.32, "HSE06-D3(BJ)": 1.5, "rev-vdW-DF2": 1.26, "RPBE": 1.59, "ωB97M-V on a cluster": 1.62}], "agreement": {"margin": 0.03, "all methods but RPBE and ωB97M-V on a cluster": {"on_each_member's_sign": {"agree": 2, "disagree": 0}, "on_each_pair's_order": {"agree": 0, "disagree": 0, "too_close_to_tell": 1}}, "all methods": {"on_each_member's_sign": {"agree": 2, "disagree": 0}, "on_each_pair's_order": {"agree": 0, "disagree": 1}}, "HSE06-D3(BJ) against r²SCAN+rVV10": {"on_each_member's_sign": {"agree": 2, "disagree": 0}, "on_each_pair's_order": {"agree": 0, "disagree": 0, "too_close_to_tell": 1}, "mean_difference": 0.195, "mean_absolute_difference_as_percent_of_the_mean_size": 14.9, "mean_absolute_difference_in_changes_between_members_as_percent_of_their_mean_size": null}, "rev-vdW-DF2 against r²SCAN+rVV10": {"on_each_member's_sign": {"agree": 2, "disagree": 0}, "on_each_pair's_order": {"agree": 0, "disagree": 0, "too_close_to_tell": 1}, "mean_difference": -0.045, "mean_absolute_difference_as_percent_of_the_mean_size": 3.4, "mean_absolute_difference_in_changes_between_members_as_percent_of_their_mean_size": null}, "RPBE against r²SCAN+rVV10": {"on_each_member's_sign": {"agree": 2, "disagree": 0}, "on_each_pair's_order": {"agree": 0, "disagree": 0, "too_close_to_tell": 1}, "mean_difference": 0.32, "mean_absolute_difference_as_percent_of_the_mean_size": 24.4, "mean_absolute_difference_in_changes_between_members_as_percent_of_their_mean_size": null}, "ωB97M-V on a cluster against r²SCAN+rVV10": {"on_each_member's_sign": {"agree": 2, "disagree": 0}, "on_each_pair's_order": {"agree": 0, "disagree": 0, "too_close_to_tell": 1}, "mean_difference": 0.27, "mean_absolute_difference_as_percent_of_the_mean_size": 20.6, "mean_absolute_difference_in_changes_between_members_as_percent_of_their_mean_size": null}}}, {"quantity": "the adsorption energy, in eV", "methods_and_checks": ["Plane-wave PAW DFT on slabs in VASP 6.6.1, with no zero-point terms. A learned potential proposed the structures, r²SCAN+rVV10 converged them, and any other method is a single point on those. Where 17 saddles from the same search were set against experiments, mostly for small molecules on silicon and metals, r²SCAN+rVV10's energy from the gas was off by 0.38 eV on average (70% of their mean size), and too low in 16. Against seven measured activation energies of eliminations from silanes, halodisilanes and germanes in the gas, r²SCAN+rVV10 with zero-point terms was off by 0.18 eV on average (8%), and missed our mark on the changes between like reactions (0.28 eV off, or about 100% of their mean size). On those molecules ωB97M-V (7%) and CCSD(T) (5%) met our marks. The highest step of one atom's removal didn't predict the measured activation energies of eight whole etches of Si and SiO₂, and missed our mark. Three of those, all by halogens or their atoms, had a stage for which no path to a stable product was found, and the other five were off by 0.8 eV on average (about 80%). These checks, and any counts of repeated searches, are from calculations in our DFT code, another code. The quickest 26 of 28 steps that were searched afresh in both codes had the same sort of outcome, though in one a search found only a part of the path. Their r²SCAN+rVV10 barriers and other energies differed by a mean 0.018 eV (under 2%), and by at most 0.05 eV but for two reaction energies (0.13 and 0.28 eV), whose searches probably found different products. The other 2 weren't compared. RPBE has no dispersion term, so can put a state that dispersion binds, as it does a large adsorbed molecule, far too high. The methods' agreement is therefore also counted without it. A value “on a cluster” is a hybrid's on the slab, corrected to the named method on a cluster that is cut from it, and so isn't independent of that hybrid's."], "members": [{"member": "to *Si (a back bond), with H going to the reacting atom", "note": "Its own record lists a doubt.", "r²SCAN+rVV10": -0.41, "HSE06-D3(BJ)": -0.33, "rev-vdW-DF2": -0.37, "RPBE": -0.05, "ωB97M-V on a cluster": -0.36}, {"member": "to *SiH (a dimer bond), with H going to the reacting atom", "note": "Its own record lists a doubt.", "r²SCAN+rVV10": -0.41, "HSE06-D3(BJ)": -0.33, "rev-vdW-DF2": -0.36, "RPBE": -0.05, "ωB97M-V on a cluster": -0.35}], "agreement": {"margin": 0.03, "all methods but RPBE and ωB97M-V on a cluster": {"on_each_member's_sign": {"agree": 2, "disagree": 0}, "on_each_pair's_order": {"agree": 0, "disagree": 0, "too_close_to_tell": 1}}, "all methods": {"on_each_member's_sign": {"agree": 2, "disagree": 0}, "on_each_pair's_order": {"agree": 0, "disagree": 0, "too_close_to_tell": 1}}, "HSE06-D3(BJ) against r²SCAN+rVV10": {"on_each_member's_sign": {"agree": 2, "disagree": 0}, "on_each_pair's_order": {"agree": 0, "disagree": 0, "too_close_to_tell": 1}, "mean_difference": 0.08, "mean_absolute_difference_as_percent_of_the_mean_size": 19.5, "mean_absolute_difference_in_changes_between_members_as_percent_of_their_mean_size": null}, "rev-vdW-DF2 against r²SCAN+rVV10": {"on_each_member's_sign": {"agree": 2, "disagree": 0}, "on_each_pair's_order": {"agree": 0, "disagree": 0, "too_close_to_tell": 1}, "mean_difference": 0.045, "mean_absolute_difference_as_percent_of_the_mean_size": 11.0, "mean_absolute_difference_in_changes_between_members_as_percent_of_their_mean_size": null}, "RPBE against r²SCAN+rVV10": {"on_each_member's_sign": {"agree": 2, "disagree": 0}, "on_each_pair's_order": {"agree": 0, "disagree": 0, "too_close_to_tell": 1}, "mean_difference": 0.36, "mean_absolute_difference_as_percent_of_the_mean_size": 87.8, "mean_absolute_difference_in_changes_between_members_as_percent_of_their_mean_size": null}, "ωB97M-V on a cluster against r²SCAN+rVV10": {"on_each_member's_sign": {"agree": 2, "disagree": 0}, "on_each_pair's_order": {"agree": 0, "disagree": 0, "too_close_to_tell": 1}, "mean_difference": 0.055, "mean_absolute_difference_as_percent_of_the_mean_size": 13.4, "mean_absolute_difference_in_changes_between_members_as_percent_of_their_mean_size": null}}}, {"quantity": "the reaction energy, in eV", "methods_and_checks": ["Plane-wave PAW DFT on slabs in VASP 6.6.1, with no zero-point terms. A learned potential proposed the structures, r²SCAN+rVV10 converged them, and any other method is a single point on those. Where 17 saddles from the same search were set against experiments, mostly for small molecules on silicon and metals, r²SCAN+rVV10's energy from the gas was off by 0.38 eV on average (70% of their mean size), and too low in 16. Against seven measured activation energies of eliminations from silanes, halodisilanes and germanes in the gas, r²SCAN+rVV10 with zero-point terms was off by 0.18 eV on average (8%), and missed our mark on the changes between like reactions (0.28 eV off, or about 100% of their mean size). On those molecules ωB97M-V (7%) and CCSD(T) (5%) met our marks. The highest step of one atom's removal didn't predict the measured activation energies of eight whole etches of Si and SiO₂, and missed our mark. Three of those, all by halogens or their atoms, had a stage for which no path to a stable product was found, and the other five were off by 0.8 eV on average (about 80%). These checks, and any counts of repeated searches, are from calculations in our DFT code, another code. The quickest 26 of 28 steps that were searched afresh in both codes had the same sort of outcome, though in one a search found only a part of the path. Their r²SCAN+rVV10 barriers and other energies differed by a mean 0.018 eV (under 2%), and by at most 0.05 eV but for two reaction energies (0.13 and 0.28 eV), whose searches probably found different products. The other 2 weren't compared. RPBE has no dispersion term, so can put a state that dispersion binds, as it does a large adsorbed molecule, far too high. The methods' agreement is therefore also counted without it. A value “on a cluster” is a hybrid's on the slab, corrected to the named method on a cluster that is cut from it, and so isn't independent of that hybrid's."], "members": [{"member": "to *Si (a back bond), with H going to the reacting atom", "note": "Its own record lists a doubt.", "r²SCAN+rVV10": -0.97, "HSE06-D3(BJ)": -0.8, "rev-vdW-DF2": -0.78, "RPBE": -0.37, "ωB97M-V on a cluster": -0.92}, {"member": "to *SiH (a dimer bond), with H going to the reacting atom", "note": "Its own record lists a doubt.", "r²SCAN+rVV10": -2.22, "HSE06-D3(BJ)": -2.11, "rev-vdW-DF2": -2.01, "RPBE": -1.69, "ωB97M-V on a cluster": -2.19}], "agreement": {"margin": 0.03, "all methods but RPBE and ωB97M-V on a cluster": {"on_each_member's_sign": {"agree": 2, "disagree": 0}, "on_each_pair's_order": {"agree": 1, "disagree": 0}}, "all methods": {"on_each_member's_sign": {"agree": 2, "disagree": 0}, "on_each_pair's_order": {"agree": 1, "disagree": 0}}, "HSE06-D3(BJ) against r²SCAN+rVV10": {"on_each_member's_sign": {"agree": 2, "disagree": 0}, "on_each_pair's_order": {"agree": 1, "disagree": 0}, "mean_difference": 0.14, "mean_absolute_difference_as_percent_of_the_mean_size": 8.8, "mean_absolute_difference_in_changes_between_members_as_percent_of_their_mean_size": 4.8}, "rev-vdW-DF2 against r²SCAN+rVV10": {"on_each_member's_sign": {"agree": 2, "disagree": 0}, "on_each_pair's_order": {"agree": 1, "disagree": 0}, "mean_difference": 0.2, "mean_absolute_difference_as_percent_of_the_mean_size": 12.5, "mean_absolute_difference_in_changes_between_members_as_percent_of_their_mean_size": 1.6}, "RPBE against r²SCAN+rVV10": {"on_each_member's_sign": {"agree": 2, "disagree": 0}, "on_each_pair's_order": {"agree": 1, "disagree": 0}, "mean_difference": 0.565, "mean_absolute_difference_as_percent_of_the_mean_size": 35.4, "mean_absolute_difference_in_changes_between_members_as_percent_of_their_mean_size": 5.6}, "ωB97M-V on a cluster against r²SCAN+rVV10": {"on_each_member's_sign": {"agree": 2, "disagree": 0}, "on_each_pair's_order": {"agree": 1, "disagree": 0}, "mean_difference": 0.04, "mean_absolute_difference_as_percent_of_the_mean_size": 2.5, "mean_absolute_difference_in_changes_between_members_as_percent_of_their_mean_size": 1.6}}}]}